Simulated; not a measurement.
{"material": "amorphous SiO₂/largely crystalline HfO₂ with an oxide layer of 75% Na and 25% Ta", "family": "dipole layers between amorphous silica and largely crystalline hafnia", "design": {"dopant": "Na", "codopant": "Ta", "share": 25}, "added_cations_1e14_per_cm2": {"Na": 5.44, "Ta": 1.81}, "method": "Learned potentials made this structure. NEP89 quenched the two films, and PET-MAD relaxed them, and then, with every mass set to 25 u, melted the middle of the stack at 5000 K, held it at 3200 K for 4.5 ps, cooled it to 1400 K in 9 ps and then to 100 K, and relaxed it. r²SCAN at 500 eV (PAW, Γ point, dipole correction) then relaxed it for up to 12 steps, towards 0.12 eV/Å. Atoms tagged 0 stayed where the potentials put them, and those tagged 2 moved as one body. The undoped stacks' and crystalline oxides' values were calculated beforehand in the DFT code, with the same PAW files. A threshold shift is the vacuum step of a blank, which is the same stack with a layer of HfO₂, less this stack's.", "check_against_measurements": "This method missed its check: for six elements, differences between mean shifts were 0.32 V off, where 0.25 was allowed and predicting no change gives 0.44. That supports a large change's direction, and not its size. The other quantities are unchecked. No measured shift was compared for Na.", "limits": "There is no silicon channel, gate metal or fixed charge, and the layer was put at the interface by hand. The potentials have no explicit long-range electrostatics. PET-MAD's energies favour large dipoles more than r²SCAN's do, so it probably exaggerates differences between layers. The slab's free faces can set its gap. The melt's height is fixed by an assumed volume for each oxide, which the added thickness mostly repeats.", "note": "This is one small glass. Its step scatters from glass to glass by 0.6 to 1.2 V, depending on the layer, so only the mean of many is a prediction. A state's shares are as the DFT code divides it among the atoms, and another division would give other shares.", "zero_of_the_shifts": "The blank only adds HfO₂ to HfO₂, which should shift nothing, yet its vacuum step lies 0.26 ± 0.05 V from that of the stack with no layer, for an unknown cause. So the zero of these shifts is unsure by about that much, and those from the blank were mostly more negative than the measured ones.", "threshold_shift_of_all_cells_V": {"mean": -1.334, "standard_error": 0.088, "cells": 127, "mean_from_the_stack_with_no_layer": -1.066}, "r2SCAN": {"vacuum_step_hafnia_less_silica_eV": -0.69, "slab_gap_eV": 3.984, "highest_filled_state_shares": {"O": 0.95, "Si": 0.04, "Hf": 0.0, "Ta": 0.0, "Na": 0.01}, "lowest_empty_state_shares": {"O": 0.42, "Si": 0.02, "Hf": 0.19, "Ta": 0.36, "Na": 0.02}, "threshold_shift_V": -0.902, "largest_force_left_eV_per_angstrom": 0.113, "dopants": {"Na": {"effective_coordination_number": 3.45, "oxygen_bond_angstrom": 2.384, "share_of_its_oxygens_on_Si": 0.62, "share_of_its_oxygens_on_Hf": 0.44}, "Ta": {"effective_coordination_number": 4.7, "oxygen_bond_angstrom": 1.924, "share_of_its_oxygens_on_Si": 0.3, "share_of_its_oxygens_on_Hf": 0.6}}, "Si_O_Si_bridges": 44, "oxygens_on_one_Si": 8, "O_O_bonds": 0}, "structure_from_the_learned_potentials": {"cell_angstrom": [10.5, 10.5, 28.0], "elements": "O O O Si O Si O Si O O O Si Si O Si O Si O O Si O O O Si Si O O O Si Si O Si O Si O Si O Si O Si O O Si O Si O O O O Si O O O O O O O O O O Si O Si O Si O O O O O Si O O O O O Hf O Hf Hf Hf Hf O O O O Hf O O Hf O O Hf O O Hf O O Hf O O O Hf O O O O Hf O Hf Hf O O O Hf O Hf O Hf O Hf O O Hf O O O O O O O O O O Hf Hf O Hf O Hf O O Hf O O O O Ta O O O Na Na O O Na Na Ta Na Na", "tags": "0001011001011100000101101101110001101010100110110100101011000011010100011111211122112121222222122211211121212212221112121112222121121121221221121111111111111111", "positions_angstrom": [[5.747, 2.725, 7.39], [1.735, 3.892, 5.422], [0.318, 4.396, 7.568], [6.054, 3.36, 8.945], [6.294, 5.914, 7.251], [1.598, 5.692, 13.845], [1.658, 4.079, 10.1], [0.259, 4.372, 5.941], [9.318, 0.576, 5.16], [7.465, 4.757, 11.873], [5.131, 6.697, 5.155], [9.545, 9.827, 10.515], [0.613, 4.952, 9.072], [8.597, 6.157, 15.356], [8.843, 1.992, 5.82], [10.344, 5.91, 5.538], [7.461, 5.685, 8.353], [9.013, 8.357, 5.8], [1.593, 8.544, 7.524], [6.854, 8.051, 10.313], [6.5, 4.325, 5.2], [5.562, 8.818, 9.655], [9.638, 10.431, 12.022], [5.953, 2.95, 5.801], [1.417, 8.099, 9.073], [6.49, 7.424, 11.761], [3.918, 0.04, 8.387], [9.935, 4.768, 10.223], [0.457, 4.005, 11.31], [4.213, 8.932, 8.759], [9.634, 3.344, 5.33], [9.035, 6.769, 6.002], [1.346, 0.962, 8.193], [9.42, 7.243, 14.482], [4.804, 4.182, 9.444], [6.416, 5.857, 5.621], [0.32, 8.852, 10.037], [2.049, 9.017, 6.042], [6.56, 2.507, 10.304], [10.226, 0.905, 8.223], [7.199, 6.689, 9.548], [4.352, 7.884, 7.493], [3.193, 3.701, 6.15], [1.18, 6.487, 9.074], [7.316, 6.233, 12.58], [0.735, 9.336, 5.184], [2.938, 8.372, 9.676], [6.397, 6.043, 13.906], [9.304, 1.963, 7.389], [6.864, 3.157, 11.839], [8.743, 6.346, 7.575], [9.842, 10.011, 7.497], [0.879, 4.796, 12.633], [4.4, 3.028, 5.237], [8.143, 9.042, 10.317], [3.531, 5.275, 6.631], [2.871, 6.445, 13.237], [2.02, 4.776, 15.129], [7.236, 1.981, 5.485], [2.794, 10.474, 6.149], [9.833, 9.723, 5.896], [7.792, 6.409, 5.047], [9.567, 1.508, 12.587], [8.073, 2.155, 12.451], [3.943, 6.858, 6.257], [9.649, 0.728, 9.698], [7.516, 4.09, 8.67], [1.933, 0.481, 13.253], [2.828, 7.73, 5.444], [3.059, 2.506, 7.272], [2.815, 0.906, 7.502], [5.515, 3.126, 12.66], [0.462, 7.919, 17.389], [3.974, 10.46, 17.242], [2.413, 5.397, 18.344], [0.148, 2.646, 17.251], [0.396, 5.549, 22.523], [3.928, 3.024, 17.341], [9.12, 3.953, 17.749], [0.398, 1.298, 18.765], [2.147, 8.214, 21.418], [7.395, 5.55, 22.523], [0.23, 5.092, 17.242], [0.066, 2.505, 11.745], [7.397, 6.802, 20.939], [5.684, 7.991, 19.233], [9.145, 8.213, 21.421], [5.638, 2.69, 19.305], [7.394, 4.078, 21.135], [5.643, 2.962, 21.425], [0.395, 9.328, 21.135], [9.144, 4.402, 22.95], [7.397, 0.298, 22.529], [7.393, 1.551, 20.947], [9.943, 1.286, 14.16], [0.396, 0.297, 22.529], [5.65, 9.65, 22.95], [2.146, 4.4, 22.953], [1.891, 3.777, 16.915], [2.072, 2.653, 19.164], [7.398, 9.331, 21.132], [3.82, 7.912, 17.316], [7.47, 6.536, 18.925], [7.394, 10.29, 17.133], [5.64, 1.594, 22.901], [7.447, 5.173, 17.313], [2.144, 6.842, 22.891], [0.508, 6.474, 18.749], [5.645, 6.845, 22.893], [3.894, 5.55, 22.521], [5.724, 3.92, 17.653], [3.892, 4.077, 21.133], [9.143, 9.649, 22.953], [9.147, 1.592, 22.901], [2.151, 9.237, 17.457], [9.126, 7.94, 19.226], [5.606, 9.224, 17.535], [2.143, 1.59, 22.904], [9.215, 9.121, 17.44], [5.643, 4.404, 22.947], [3.845, 1.415, 18.744], [5.553, 5.436, 18.98], [2.066, 9.444, 15.423], [2.143, 2.959, 21.428], [0.395, 6.801, 20.938], [3.896, 6.802, 20.938], [2.148, 9.648, 22.948], [7.377, 2.665, 17.327], [9.148, 6.843, 22.895], [9.165, 0.125, 18.934], [2.156, 7.857, 19.311], [0.395, 1.55, 20.946], [5.226, 5.359, 16.173], [2.113, 0.146, 18.935], [9.143, 2.962, 21.427], [3.871, 6.648, 18.861], [3.892, 1.551, 20.946], [5.648, 8.214, 21.419], [9.176, 5.391, 19.189], [3.898, 0.297, 22.528], [3.9, 9.33, 21.135], [9.124, 2.669, 19.318], [7.405, 1.206, 18.789], [0.395, 4.077, 21.136], [0.49, 6.858, 14.247], [5.663, 0.21, 19.018], [8.712, 7.016, 12.979], [1.242, 0.638, 14.888], [2.093, 2.057, 15.681], [0.332, 10.479, 17.028], [7.476, 7.716, 17.307], [3.724, 7.686, 14.988], [3.622, 5.74, 10.454], [5.835, 8.189, 15.595], [9.235, 8.684, 15.222], [4.498, 4.579, 14.037], [7.95, 0.118, 14.844], [6.698, 6.516, 15.765], [4.045, 2.573, 11.04], [1.757, 8.648, 12.979]]}, "structure_after_r2SCAN": {"cell_angstrom": [10.5, 10.5, 28.0], "elements": "O O O Si O Si O Si O O O Si Si O Si O Si O O Si O O O Si Si O O O Si Si O Si O Si O Si O Si O Si O O Si O Si O O O O Si O O O O O O O O O O Si O Si O Si O O O O O Si O O O O O Hf O Hf Hf Hf Hf O O O O Hf O O Hf O O Hf O O Hf O O Hf O O O Hf O O O O Hf O Hf Hf O O O Hf O Hf O Hf O Hf O O Hf O O O O O O O O O O Hf Hf O Hf O Hf O O Hf O O O O Ta O O O Na Na O O Na Na Ta Na Na", "tags": "0001011001011100000101101101110001101010100110110100101011000011010100011111211122112121222222122211211121212212221112121112222121121121221221121111111111111111", "positions_angstrom": [[5.747, 2.725, 7.39], [1.735, 3.892, 5.422], [0.318, 4.396, 7.568], [6.045, 3.361, 8.918], [6.294, 5.914, 7.251], [1.566, 5.569, 13.629], [1.59, 3.982, 10.048], [0.259, 4.372, 5.941], [9.318, 0.576, 5.16], [7.359, 4.616, 11.621], [5.131, 6.697, 5.155], [9.491, 9.776, 10.461], [0.609, 4.945, 9.062], [8.544, 5.973, 15.045], [8.843, 1.992, 5.82], [10.344, 5.91, 5.538], [7.461, 5.685, 8.353], [9.013, 8.357, 5.8], [1.593, 8.544, 7.524], [6.804, 8.04, 10.273], [6.5, 4.325, 5.2], [5.53, 8.831, 9.638], [9.466, 10.343, 11.973], [5.953, 2.95, 5.801], [1.408, 8.079, 9.067], [6.398, 7.37, 11.689], [3.918, 0.04, 8.387], [9.893, 4.769, 10.162], [0.349, 3.89, 11.213], [4.185, 8.93, 8.752], [9.634, 3.344, 5.33], [9.035, 6.769, 6.002], [1.346, 0.962, 8.193], [9.371, 7.062, 14.186], [4.815, 4.203, 9.436], [6.416, 5.857, 5.621], [0.282, 8.809, 10.014], [2.049, 9.017, 6.042], [6.496, 2.38, 10.178], [10.226, 0.905, 8.223], [7.186, 6.68, 9.536], [4.352, 7.884, 7.493], [3.193, 3.701, 6.15], [1.194, 6.467, 9.067], [7.241, 6.079, 12.345], [0.735, 9.336, 5.184], [2.912, 8.388, 9.676], [6.309, 5.792, 13.634], [9.304, 1.963, 7.389], [6.749, 3.035, 11.709], [8.743, 6.346, 7.575], [9.842, 10.011, 7.497], [0.761, 4.592, 12.573], [4.4, 3.028, 5.237], [8.091, 9.015, 10.222], [3.531, 5.275, 6.631], [2.787, 6.297, 12.883], [2.085, 4.69, 14.892], [7.236, 1.981, 5.485], [2.794, 10.474, 6.149], [9.833, 9.723, 5.896], [7.792, 6.409, 5.047], [9.431, 1.429, 12.495], [7.928, 2.053, 12.378], [3.943, 6.858, 6.257], [9.631, 0.688, 9.677], [7.516, 4.09, 8.67], [1.683, 0.322, 12.92], [2.828, 7.73, 5.444], [3.059, 2.506, 7.272], [2.815, 0.906, 7.502], [5.384, 2.997, 12.498], [0.398, 7.71, 17.003], [3.922, 10.257, 16.856], [2.356, 5.166, 18.003], [0.1, 2.425, 16.875], [0.334, 5.294, 22.126], [3.892, 2.811, 16.971], [9.069, 3.727, 17.359], [0.332, 1.07, 18.381], [2.085, 7.958, 21.022], [7.333, 5.294, 22.126], [0.177, 4.877, 16.87], [-0.114, 2.405, 11.592], [7.334, 6.546, 20.543], [5.616, 7.745, 18.838], [9.083, 7.957, 21.025], [5.587, 2.439, 18.911], [7.331, 3.822, 20.739], [5.58, 2.707, 21.029], [0.332, 9.073, 20.739], [9.082, 4.146, 22.554], [7.334, 0.042, 22.132], [7.331, 1.296, 20.551], [9.824, 1.217, 14.055], [0.333, 0.041, 22.133], [5.588, 9.395, 22.554], [2.083, 4.144, 22.556], [1.848, 3.564, 16.614], [2.009, 2.432, 18.746], [7.336, 9.075, 20.735], [3.764, 7.705, 16.928], [7.417, 6.288, 18.554], [7.33, 10.081, 16.76], [5.578, 1.338, 22.505], [7.382, 4.95, 16.936], [2.081, 6.586, 22.494], [0.442, 6.261, 18.364], [5.583, 6.589, 22.496], [3.832, 5.294, 22.125], [5.675, 3.699, 17.304], [3.83, 3.821, 20.736], [9.081, 9.393, 22.557], [9.085, 1.336, 22.505], [2.102, 9.007, 17.078], [9.084, 7.686, 18.838], [5.542, 9.012, 17.169], [2.08, 1.334, 22.507], [9.148, 8.903, 17.075], [5.58, 4.148, 22.551], [3.796, 1.18, 18.351], [5.509, 5.184, 18.656], [2.034, 9.271, 15.055], [2.081, 2.704, 21.031], [0.333, 6.546, 20.541], [3.833, 6.547, 20.541], [2.086, 9.392, 22.552], [7.316, 2.447, 16.943], [9.085, 6.587, 22.498], [9.11, -0.117, 18.552], [2.104, 7.623, 18.91], [0.333, 1.294, 20.549], [5.12, 5.249, 15.932], [2.051, -0.079, 18.545], [9.081, 2.706, 21.03], [3.83, 6.413, 18.464], [3.83, 1.295, 20.549], [5.586, 7.958, 21.022], [9.116, 5.142, 18.806], [3.835, 0.041, 22.132], [3.838, 9.074, 20.738], [9.062, 2.424, 18.918], [7.347, 0.98, 18.394], [0.333, 3.821, 20.739], [0.458, 6.737, 14.001], [5.604, -0.029, 18.645], [8.675, 6.81, 12.683], [1.148, 0.478, 14.62], [2.082, 1.894, 15.306], [0.276, 10.277, 16.631], [7.413, 7.513, 16.965], [3.716, 7.518, 14.618], [3.666, 5.674, 10.707], [5.814, 8.018, 15.22], [9.152, 8.515, 14.879], [4.337, 4.306, 13.945], [7.77, -0.165, 14.477], [6.631, 6.327, 15.453], [3.942, 2.468, 10.853], [1.707, 8.526, 12.724]]}, "run_times": ["melt and quench of 2 cells with the learned potential PET-MAD, 64 runs (160 atoms): 1,994 to 6,026 s each on 4 vCPUs (AMD EPYC, Intel Xeon).", "r²SCAN relaxation, 127 runs (160 atoms): 106 to 1,113 s each on 16 vCPUs (AMD EPYC, Intel Xeon).", "HSE06 single point, 4 runs (160 atoms): 590 to 739 s each on 16 vCPUs (AMD EPYC, Intel Xeon)."]}